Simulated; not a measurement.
{"material": "amorphous Al₇₀B₃₀ oxide", "family": "silicate glasses and oxynitrides", "design": {"base": "Al", "second": "B", "second_percent": 30, "third": null, "third_percent": 0, "fourth": null, "fourth_percent": 0, "nitrogen": 0}, "nominal_atomic_percent": {"Al": 28.0, "B": 12.0, "O": 60.0}, "method": "One cell of this glass, which learned potentials quenched from the melt and DFT then relaxed. One cell's values scatter about the glass's. Springs kept the hot anions from pairing. So fast a quench leaves more disorder than a real glass has, and the composition may really crystallise or unmix. VASP then calculated the cells in r²SCAN+rVV10 at one k-point, without spin. A cell counts as relaxed if no force is over 0.15 eV/Å. A learned potential proposes how the ions follow a strain or a field, and directions in which it slides are pinned. That can leave one cell's modulus a fifth too high. The moduli are Voigt's averages, an upper bound. Neighbours are counted within 1.32 times the cation's usual distance to its three nearest anions, and their means are over the cations. The mean bond length averages each kind of bond's median. The formation energy is from the elements' crystals and molecules, whose runs had their own cutoff and k-meshes, with no correction. The electrons' responses are plain r²SCAN's. The spectrum is of independent electrons on a finer mesh, with the empty bands raised by HSE06's shift. Tauc's line is fitted where α is 30,000 to 200,000 per cm, and no gap is given where it ends well below the cells' lowest transitions. The index is at 633 nm, from ε∞ in a finite field, with that spectrum's dispersion.", "check_against_measurements": {"summary": "Against measurements on dense films and bulk glasses of oxides and oxynitrides, this method's mean error, and its root-mean-square error in a change, were: density 1% low and 5% (45 cases); Young's modulus 18% low and 21% (29 cases); index 1% high and 3% (34 cases); dielectric constant κ 3% low and 37% (76 cases); Tauc gap 13% low and 23% (31 cases, and 1 with no value). Over amorphous materials of all sorts, they were 1% high and 2% for 50 bond lengths, and 1% high and 13% for 53 coordination numbers. No formation energy or thermal conductivity was compared.", "properties": {"density": {"bar": "met", "least_change_taken_as_resolved": "12%"}, "Young's modulus": {"bar": "missed, with an error in a change of 21% (23% among films), against a bar of 11% and 64% for predicting no change", "least_change_taken_as_resolved": "26%"}, "refractive index": {"bar": "missed, with an error in a change of 4.1% among films, against a bar of 3.5% and 19% for predicting no change", "least_change_taken_as_resolved": "7%"}, "dielectric constant κ": {"bar": "missed, with an error in a change of 37% (45% among films), against a bar of 15% and 90% for predicting no change", "least_change_taken_as_resolved": "57%"}, "Tauc gap": {"bar": "missed, with an error in a change of 23%, against a bar of 9% and 39% for predicting no change", "least_change_taken_as_resolved": "26%"}, "mean bond length": {"bar": "missed, with an error in a change of 2.7% among films, against a bar of 2% and 22% for predicting no change", "least_change_taken_as_resolved": "4%"}, "mean coordination number": {"bar": "missed, with an error in a change of 13% (15% among films), against a bar of 10% and 69% for predicting no change", "least_change_taken_as_resolved": "17%"}}}, "atoms_in_the_cell": {"Al": 28, "B": 12, "O": 60}, "density_g_per_cm3": 2.792, "youngs_modulus_gpa": 129.546, "mean_coordination": 4.25, "mean_bond_length_angstrom": 1.73, "formation_energy_ev_per_atom": -3.009, "static_dielectric_constant": 6.676, "refractive_index": 1.616, "tauc_gap_ev": 6.075, "bulk_modulus_gpa": 93.856, "shear_modulus_gpa": 51.004, "electronic_dielectric_constant": 2.576, "hse06_gap_between_levels_at_gamma_ev": 5.697, "failures": [], "structure_from_the_learned_potential": {"cubic_cell_side_angstrom": 10.327, "positions_angstrom": {"Al": [[0.28, 4.568, 8.692], [5.229, 5.423, 6.745], [8.339, 4.045, 3.422], [0.857, 1.462, 9.688], [3.519, 1.076, 5.005], [1.273, 9.737, 6.885], [7.503, 6.418, 5.086], [2.929, 4.138, 5.453], [9.892, 4.298, 5.684], [4.786, 7.886, 8.906], [6.818, 10.279, 8.765], [8.169, 8.496, 2.221], [9.051, 3.553, 0.779], [8.597, 8.624, 7.764], [5.804, 4.761, 9.227], [9.743, 6.797, 3.35], [3.034, 7.329, 6.205], [3.236, 3.546, 2.855], [2.11, 9.296, 3.814], [1.27, 2.247, 7.045], [8.535, 0.339, 0.364], [6.588, 0.086, 5.719], [2.675, 6.625, 3.101], [5.715, 3.529, 1.459], [4.802, 2.396, 7.118], [2.045, 8.87, 0.607], [9.628, 6.831, 10.274], [1.818, 7.25, 8.824]], "B": [[9.63, 8.247, 5.627], [5.395, 8.124, 5.802], [0.24, 10.292, 1.974], [7.991, 4.896, 7.666], [4.161, 10.055, 2.206], [5.0, 6.399, 1.154], [5.645, 4.312, 4.2], [3.268, 1.55, 0.84], [6.206, 1.969, 9.576], [9.071, 1.7, 5.387], [0.802, 4.615, 2.319], [5.888, 8.864, 0.675]], "O": [[8.592, 10.002, 9.049], [8.921, 3.024, 4.81], [9.757, 4.964, 10.225], [2.235, 10.208, 5.481], [5.065, 3.952, 7.821], [5.332, 6.304, 8.408], [2.428, 1.975, 10.262], [2.754, 7.724, 4.544], [8.759, 7.286, 8.858], [1.2, 3.87, 6.001], [4.099, 6.456, 2.094], [8.544, 7.551, 6.095], [1.581, 5.618, 8.569], [7.531, 3.482, 1.82], [1.315, 0.601, 8.13], [7.206, 5.278, 6.629], [0.788, 10.269, 0.653], [0.632, 2.894, 8.574], [7.537, 4.53, 8.878], [7.291, 9.072, 0.868], [5.742, 3.09, 10.078], [5.185, 1.22, 5.802], [6.887, 4.901, 4.066], [9.361, 4.713, 7.341], [9.22, 5.454, 4.48], [5.26, 9.392, 1.87], [0.912, 0.087, 3.091], [3.343, 0.151, 1.116], [1.826, 8.069, 7.259], [2.929, 5.026, 3.906], [7.926, 7.471, 3.61], [5.81, 9.074, 4.966], [3.076, 2.328, 6.737], [9.533, 1.92, 0.242], [0.796, 7.779, 10.13], [9.262, 7.226, 1.632], [7.047, 9.518, 7.214], [0.912, 5.932, 2.752], [5.086, 3.862, 3.057], [3.166, 8.108, 9.623], [0.026, 8.055, 4.496], [5.457, 5.169, 0.662], [5.905, 1.498, 8.311], [6.957, 1.121, 10.307], [4.089, 2.394, 1.59], [10.178, 1.562, 6.136], [5.571, 9.347, 9.582], [3.416, 5.655, 6.441], [2.176, 8.269, 2.254], [9.825, 4.053, 2.357], [2.989, 2.574, 4.286], [4.468, 8.272, 6.89], [9.938, 9.193, 6.603], [5.552, 7.453, 0.455], [5.026, 4.121, 5.38], [1.796, 3.87, 1.872], [8.048, 0.846, 5.176], [5.767, 6.822, 5.569], [3.71, 10.296, 3.482], [9.163, 10.078, 1.973]]}}, "structure_relaxed_by_dft": {"cubic_cell_side_angstrom": 10.314, "positions_angstrom": {"Al": [[0.286, 4.56, 8.686], [5.225, 5.415, 6.738], [8.327, 4.036, 3.409], [0.846, 1.455, 9.675], [3.51, 1.075, 5.0], [1.278, 9.714, 6.886], [7.498, 6.399, 5.082], [2.928, 4.139, 5.443], [9.884, 4.292, 5.679], [4.783, 7.886, 8.869], [6.818, 10.267, 8.743], [8.161, 8.493, 2.231], [9.027, 3.549, 0.769], [8.588, 8.602, 7.753], [5.779, 4.75, 9.22], [9.732, 6.789, 3.342], [3.028, 7.319, 6.199], [3.222, 3.543, 2.853], [2.109, 9.286, 3.816], [1.268, 2.237, 7.038], [8.523, 0.324, 0.368], [6.579, 0.093, 5.706], [2.671, 6.628, 3.095], [5.692, 3.514, 1.454], [4.793, 2.384, 7.11], [2.051, 8.871, 0.608], [9.615, 6.825, 10.263], [1.824, 7.232, 8.829]], "B": [[9.623, 8.231, 5.62], [5.39, 8.118, 5.79], [0.249, 10.29, 1.985], [7.981, 4.884, 7.668], [4.154, 10.045, 2.201], [4.994, 6.396, 1.156], [5.634, 4.312, 4.191], [3.254, 1.551, 0.829], [6.195, 1.966, 9.556], [9.063, 1.698, 5.373], [0.799, 4.619, 2.307], [5.89, 8.854, 0.672]], "O": [[8.588, 9.978, 9.033], [8.911, 3.023, 4.799], [9.745, 4.963, 10.216], [2.238, 10.186, 5.484], [5.058, 3.941, 7.808], [5.331, 6.297, 8.394], [2.421, 1.982, 10.232], [2.754, 7.716, 4.542], [8.749, 7.257, 8.837], [1.205, 3.874, 6.001], [4.095, 6.465, 2.1], [8.534, 7.531, 6.091], [1.603, 5.593, 8.592], [7.51, 3.472, 1.814], [1.313, 0.588, 8.128], [7.194, 5.258, 6.623], [0.789, 10.264, 0.658], [0.619, 2.885, 8.561], [7.52, 4.511, 8.881], [7.292, 9.086, 0.875], [5.708, 3.077, 10.061], [5.179, 1.227, 5.782], [6.882, 4.896, 4.06], [9.355, 4.706, 7.339], [9.215, 5.449, 4.481], [5.253, 9.38, 1.866], [0.92, 0.105, 3.104], [3.334, 0.148, 1.103], [1.823, 8.045, 7.258], [2.917, 5.027, 3.899], [7.913, 7.464, 3.613], [5.793, 9.073, 4.953], [3.07, 2.308, 6.732], [9.518, 1.913, 0.251], [0.795, 7.778, 10.121], [9.248, 7.222, 1.629], [7.043, 9.498, 7.193], [0.914, 5.938, 2.736], [5.072, 3.858, 3.051], [3.172, 8.101, 9.612], [0.036, 8.042, 4.488], [5.423, 5.152, 0.66], [5.901, 1.491, 8.285], [6.96, 1.124, 10.28], [4.078, 2.386, 1.591], [10.172, 1.557, 6.123], [5.571, 9.334, 9.561], [3.411, 5.65, 6.441], [2.17, 8.267, 2.255], [9.8, 4.068, 2.34], [2.986, 2.573, 4.284], [4.462, 8.267, 6.885], [9.931, 9.176, 6.601], [5.575, 7.438, 0.46], [5.011, 4.127, 5.373], [1.792, 3.865, 1.863], [8.036, 0.844, 5.157], [5.762, 6.812, 5.563], [3.7, 10.295, 3.476], [9.159, 10.062, 1.985]]}}, "run_times": ["melt and quench on the learned potential PET-MAD-S 1.6 (with VASP's single points, to correct its pressure), 6 runs (100 atoms): 6,063 to 6,949 s each on 4 vCPUs (AMD EPYC).", "r²SCAN+rVV10 relaxation in VASP, 6 runs (100 atoms): 169 to 636 s each on 16 vCPUs (AMD EPYC, Intel Xeon).", "r²SCAN response to a field in VASP, 4 runs (100 atoms): 489 to 1,079 s each on 16 vCPUs (AMD EPYC, Intel Xeon).", "r²SCAN+rVV10 force constants in VASP, 4 runs (100 atoms): 440 to 625 s each on 16 vCPUs (AMD EPYC, Intel Xeon).", "r²SCAN+rVV10 elastic constants in VASP, 6 runs (100 atoms): 573 to 1,056 s each on 16 vCPUs (AMD EPYC, Intel Xeon).", "HSE06 levels in VASP, 4 runs (100 atoms): 70 to 123 s each on 16 vCPUs (AMD EPYC, Intel Xeon).", "r²SCAN optical spectrum in VASP, 4 runs (100 atoms): 321 to 545 s each on 16 vCPUs (AMD EPYC)."]}